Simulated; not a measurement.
{"what": "Modifying a surface, as before an etch: added F, on bare Mo(211)", "coverage": "2 F atoms in the cell, which is 2.1 per nm², or 1/4 for each (1×1) cell of the unreconstructed face", "series": "The coverage changes, through 1, 2, 4, 6, 8, 12, 16 and 24 in the cell.", "method": "Plane-wave PAW DFT in our DFT code, with a smooth cutoff centred on 570 eV, a shifted 3×4 mesh, a dipole correction, and Gaussian smearing of 0.2 eV, extrapolated to zero. Slabs and gases were relaxed in r²SCAN+rVV10. RPBE and rev-vdW-DF2 are single points on the r²SCAN+rVV10 structures and lattice, and of those only rev-vdW-DF2 has dispersion. The cell keeps the untreated lattice, so a modified layer can be strained. Energies have no zero-point, thermal or spin–orbit terms, and none is a barrier. Each slab's energy had a search for lower electronic states, spin-polarised ones included. Each gas is the lowest of a few shapes, in each functional's own lowest spin, which needn't be the measured ground state.", "starting_surface": "Mo₆₄, over 96.8 Å². The slab was cut from the bulk crystal, with 8 atomic layers. The lowest 3 are held at the bulk's places.", "search": "Basin hopping with short anneals, on the learned potentials PET-MAD-XS and PET-MAD-S (1.6), which have no spin, tried 5,061 structures, with the added atoms on the surface, in its bonds and beneath it. The lowest structures with other added elements were also tried here, first on a learned potential. The surface's own atoms could move, but none was added or lost. A structure didn't count if a molecule had come off, if two like added atoms had bonded, if one lay among the held atoms, or if it stood over 6 Å above the starting top. DFT calculated 7 of them and relaxed 6, with PET-MAD-S choosing the optimiser's steps. The lowest in this cell needn't be the real surface's form, nor one that it can reach.", "known_errors": "This kind's check against measurements passed for structures, and missed for energies and levels. In r²SCAN+rVV10, 25 bond lengths of adatoms on metals, Si and Ge were off by a mean 1.3% (0.03 Å), and the commonest site was right in all 30 layers, though for I on Ni(100) the lowest structure was a rebuilt one, and not the measured overlayer. It overbound H, O, Cl and I on metals by a mean 12% of the bond to the free atom (0.41 eV in 14 cases, against a mark of 8%), and by 28% in the four with a halogen. On those 14, rev-vdW-DF2 erred by 12% and RPBE by 5%. They take the lowest calculated coverage, which can be below the measured one. In r²SCAN+rVV10, eight changes of a work function, ionisation energy or electron affinity were off by a mean 38% (0.51 eV, against a mark of 25%), and 11 of 12 measured signs were right. The largest error was 87% (2.6 eV), for O on diamond, where the search found a rebuilt layer that the real surface needn't have. Against nine measured enthalpies of reactions among main-group gases, the bare electronic energies were off by a mean 2% (0.16 eV) in r²SCAN+rVV10, 8% in RPBE, 5% in rev-vdW-DF2 and 2% in HSE06. Against four of tungsten's fluorides, which also lack spin–orbit coupling, r²SCAN+rVV10 overbound by a mean 7% (0.9 eV). Removal energies haven't been checked against measurements, and aren't etch rates. They can jump by several eV between coverages, with how well the hole heals. Of about 1,600 whose remaining atoms another calculation also reached, a fifth were over 10% lower with the rest in its lowest known form. RPBE's removal energies can be far below the others'. In one test each on Si, TiN and HfO₂, relaxing the slabs in RPBE at its own volume raised them by 1, 5 and 19% (up to 0.65 eV), which closed under a fifth of that difference. A second search, twice as hard and from another seed, ended over 0.05 eV a cell above or below the first in 3 of 78 plain overlayers, and in 33 of 76 rebuilt layers. Those 33 differed by a median 3% of the mean reaction energy (0.04 eV), and four by over 10%. On the same structures and one k-point, VASP differed from our DFT code by a mean 0.7% in both 173 reaction energies (0.01 eV) and 100 removal energies (0.03 eV).", "doubts": ["Some of these results are doubtful; see the notes after them."], "lowest_structure_in_r²SCAN+rVV10": "The added atoms lie on the surface, and break none of its back bonds.", "reaction_energies_eV (negative is downhill)": [{"reaction": "1/2 F₂(g) → F(surface)", "mean_from_the_starting_surface": {"r²SCAN+rVV10": -5.0, "RPBE": -4.45, "rev-vdW-DF2": -4.71}, "methods_on_its_sign": "they agree", "mean_from_1_to_2_in_the_cell": {"r²SCAN+rVV10": -5.09, "RPBE": -4.53, "rev-vdW-DF2": -4.79}}, {"reaction": "F(g) → F(surface)", "mean_from_the_starting_surface": {"r²SCAN+rVV10": -5.87, "RPBE": -5.42, "rev-vdW-DF2": -5.89}, "methods_on_its_sign": "they agree"}, {"reaction": "HF(g) → F(surface) + 1/2 H₂(g)", "mean_from_the_starting_surface": {"r²SCAN+rVV10": -2.19, "RPBE": -1.75, "rev-vdW-DF2": -2.0}, "methods_on_its_sign": "they agree"}], "taking_off_an_atom": {"about": "The energy to take one atom of the surface into the gas, alone or with ligands from within 5 Å. PET-MAD-S ranked up to 12 unlike atoms that have enough within that reach, mostly with only their own and the nearest others, and DFT relaxed what the easiest of those left behind. That had no further search, so each value is an upper bound on its reaction's energy in this cell. A lone atom was taken from a modified site. Bonds and moves are net changes, since a like atom can drop into the hole. Only these products were tried.", "from_this_surface": [{"leaves_as": "Mo(g)", "its_unpaired_electrons_in_r²SCAN+rVV10": 6, "energy_eV": {"r²SCAN+rVV10": 7.34, "RPBE": 6.65, "rev-vdW-DF2": 7.93}, "methods_on_the_sign": "they agree", "bonds_cut": {"Mo–Mo": 5, "Mo–F": 1}, "atoms_tried": 2, "largest_move_of_the_rest_Å": 0.45, "doubts": ["Some of these results are doubtful; see the notes after them."], "with_the_rest_in_its_lowest_known_form": {"about": "Another calculation reached a lower structure of the remaining atoms, by taking MoF₄ off the surface with added F (6 in the cell). Getting there from this one may take several hops, which weren't calculated.", "energy_eV": {"r²SCAN+rVV10": 7.0, "RPBE": 6.46, "rev-vdW-DF2": 7.65}, "doubts": ["Some of these results are doubtful; see the notes after them."], "notes_on_the_results": {"doubts": ["It's magnetic in r²SCAN+rVV10 (1.1 μB over all atoms) but hardly or not at all in RPBE, so that may be r²SCAN's known excess of magnetism."]}}, "notes_on_the_results": {"doubts": ["It's magnetic in r²SCAN+rVV10 (1.1 μB over all atoms) but hardly or not at all in RPBE, so that may be r²SCAN's known excess of magnetism."]}}], "from_the_starting_surface": [{"leaves_as": "Mo(g)", "its_unpaired_electrons_in_r²SCAN+rVV10": 6, "energy_eV": {"r²SCAN+rVV10": 7.0, "RPBE": 6.47, "rev-vdW-DF2": 7.65}, "methods_on_the_sign": "they agree", "bonds_cut": {"Mo–Mo": 5}, "atoms_tried": 3, "largest_move_of_the_rest_Å": 0.06, "doubts": ["Some of these results are doubtful; see the notes after them."], "notes_on_the_results": {"doubts": ["It's magnetic in r²SCAN+rVV10 (1.6 μB over all atoms) but hardly or not at all in RPBE, so that may be r²SCAN's known excess of magnetism.", "In r²SCAN+rVV10 the program warned of: unconfirmed state.", "In RPBE the program warned of: unconfirmed state.", "In rev-vdW-DF2 the program warned of: unconfirmed state."]}}]}, "the_modified_layer": {"about": "All in r²SCAN+rVV10, as means over each group. For the surface's own atoms, two numbers are the values before and after the modification. Bonds are judged by distance. A back bond joins two of the starting surface's atoms, other than H and terminal groups, and counts as broken once it's 25% longer or another atom has gone into it. ICOHP (more negative for a stronger covalent bond, and not a bond energy) and the bond order ICOBI come from our DFT code's own, still provisional projection, and compare only between bonds of the same elements. Bader's charges are left out where their basins are in doubt. Löwdin's depend on the projection, and show only trends.", "added_atoms": [{"atoms": "2 F, bonded to 2 Mo", "height_over_those_Å": 1.55, "Bader_charge_e": -0.73, "Löwdin_charge_e": -0.51, "F–Mo": {"length_Å": 2.094, "ICOHP_eV": -2.8, "ICOBI": 0.3}}], "lowest_and_highest_added_atom_over_the_starting_top_Å": [1.64, 1.64], "mean_distance_to_the_nearest_like_added_atom_Å": {"F": 5.45}, "the_surface's_atoms": [{"atoms": "4 Mo, bonded to 1 F of the added atoms", "rise_Å": 0.09, "Bader_charge_e": [-0.16, 0.2], "change_of_Löwdin_charge_e": 0.26, "back_bonds_an_atom": {"before": 5.0, "kept": 5.0}, "kept_back_bonds": {"to": "Mo", "length_Å": [2.644, 2.668], "ICOHP_eV": [-2.58, -2.4], "ICOBI": [0.743, 0.695]}}], "broken_back_bonds_in_the_cell": 0, "the_cell's_net_and_summed_absolute_moments_μB": {"before": [0.0, 1.5], "after": [0.0, 1.2], "note": "1.1 of that last sum lies on the held atoms at the slab's back, and not in the modified layer."}}, "levels_eV": {"work_function_before_and_after": {"r²SCAN+rVV10": [4.2, 4.52], "RPBE": [3.93, 4.26], "rev-vdW-DF2": [4.35, 4.67]}, "its_change": {"r²SCAN+rVV10": 0.32, "RPBE": 0.33, "rev-vdW-DF2": 0.32}}, "other_structures": {"others_that_r²SCAN+rVV10_relaxed_to_within_0.01_to_0.2_eV_a_cell": 2}, "structure": {"about": "Relaxed in r²SCAN+rVV10, in Cartesian Å, and without its 32 deepest atoms.", "cell": [[10.891, 0.0, 0.0], [0.0, 8.893, 0.0], [0.0, 0.0, 28.0]], "added": ["F 2.30 4.45 12.42", "F 7.74 4.45 12.42"], "others": ["Mo 6.31 4.45 10.88", "Mo 0.87 4.45 10.88", "Mo 3.68 4.45 10.85", "Mo 9.13 4.45 10.85", "Mo 9.04 0.00 10.77", "Mo 3.60 8.89 10.77", "Mo 6.32 8.89 10.76", "Mo 0.88 8.89 10.76", "Mo 4.53 6.64 9.71", "Mo 9.98 2.26 9.71", "Mo 4.53 2.26 9.71", "Mo 9.98 6.64 9.71", "Mo 1.79 2.24 9.69", "Mo 7.24 6.65 9.69", "Mo 7.24 2.24 9.69", "Mo 1.79 6.65 9.69", "Mo 8.22 4.45 8.43", "Mo 2.77 4.45 8.43", "Mo 8.24 0.00 8.41", "Mo 2.80 0.00 8.41", "Mo 5.51 0.00 8.41", "Mo 0.07 0.00 8.41", "Mo 5.48 4.45 8.38", "Mo 0.04 4.45 8.38", "Mo 6.38 2.23 7.16", "Mo 6.38 6.66 7.16", "Mo 0.93 2.23 7.16", "Mo 0.93 6.66 7.16", "Mo 9.10 2.23 7.16", "Mo 9.10 6.67 7.16", "Mo 3.66 2.23 7.16", "Mo 3.66 6.67 7.16"]}, "notes_on_the_results": {"doubts": ["It's magnetic in r²SCAN+rVV10 (1.2 μB over all atoms) but hardly or not at all in RPBE, so that may be r²SCAN's known excess of magnetism.", "In r²SCAN+rVV10 the program warned of: unconfirmed state.", "In RPBE the program warned of: unconfirmed state.", "In rev-vdW-DF2 the program warned of: unconfirmed state.", "Of the starting surface: It's magnetic in r²SCAN+rVV10 (1.5 μB over all atoms) but hardly or not at all in RPBE, so that may be r²SCAN's known excess of magnetism."]}, "run_times": ["r²SCAN+rVV10 relaxation of the starting surface in our DFT code, with other functionals' single points (64 atoms): 2,673 s on 32 vCPUs (AMD EPYC).", "r²SCAN+rVV10 relaxations of a gas in our DFT code, with other functionals' single points, 5 runs (1 to 2 atoms): 29 to 1,851 s each on 8 vCPUs (AMD EPYC).", "relaxations with the treatment undone, on the learned potential PET-MAD-S (1.6): 41 s on 32 vCPUs (AMD EPYC 9755).", "r²SCAN+rVV10 relaxations of the surfaces that products leave behind, in our DFT code, with other functionals' single points, 2 runs (63 to 65 atoms): 2,198 to 5,063 s each on 32 vCPUs (AMD EPYC).", "basin hopping on the learned potentials PET-MAD-XS and PET-MAD-S (1.6), 2 runs (66 atoms): 520 to 599 s each on 16 vCPUs (AMD EPYC, Intel Xeon).", "r²SCAN+rVV10 relaxations of a coverage's candidates in our DFT code, with other functionals' single points, 3 runs (66 atoms): 5,452 to 28,897 s each on 32 vCPUs (Intel Xeon, Intel Xeon 6975P-C).", "relaxations with a learned potential, and not DFT (66 atoms): 1 s on one shared H100."]}